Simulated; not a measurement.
{"formula": "Ca5Au2", "space_group": "C2/c", "property": "Bader charges", "method": {"name": "r²SCAN, with Bader's analysis of the density", "program": "our DFT code", "known_error": "In our tests on over 100 crystals, our DFT code's and VASP's mean charges of an element differed by 0.01 e in the median, and by about 0.3 e at most, in perchlorates, where our DFT code's match a calculation with all the electrons."}, "notes": ["Sites are numbered by element in the order of the structure's list, and are given only where an element's atoms differ by 0.05 e or more.", "A Bader charge is not an oxidation state: in a salt it's usually smaller, and in an alloy it also counts how the atoms share the space.", "Our own script averages the atoms' charges, and gives any maximum of the density on a bond between two like atoms of a non-metal or metalloid to those atoms.", "Electrons between the atoms, as in an electride, count as an atom's unless the density has a maximum there.", "The values leave out spin–orbit coupling."], "structure": {"cell": {"a": 16.781, "b": 6.917, "c": 7.717, "beta": 97.73}, "sites": [["Ca", "4e", 0, 0.0744, 0.25], ["Ca", "8f", 0.0911, 0.3945, 0.921], ["Ca", "8f", 0.2178, 0.0799, 0.3162], ["Au", "8f", 0.1107, 0.2087, 0.5817]], "relaxed_in": "r²SCAN", "starting_structure": "a measured one from the Crystallography Open Database"}, "values": {"mean_charges_e": {"Ca": 1.18, "Au": -2.96}, "charges_of_unlike_sites_e": {"Ca1": 1.27, "Ca2": 1.2, "Ca3": 1.13}, "mean_basin_volumes_Å3": {"Ca": 19.9, "Au": 61.2}}, "ground_state": {"method": "r²SCAN", "program": "our DFT code", "energy_above_hull_meV_per_atom": 0, "magnetic_order": "none"}, "run_times": {"this_property": ["Our DFT code, r²SCAN single point with Bader charges (14 atoms, 216 k-points): 20 s on 16 vCPUs (AMD EPYC)."]}}